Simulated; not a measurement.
{"material": "amorphous Zn₆₀Sn₄₀ oxide", "family": "amorphous oxide semiconductors", "design": {"base": "Sn", "second": "Zn", "second_percent": 60, "third": null, "third_percent": 0, "fourth": null, "fourth_percent": 0}, "nominal_atomic_percent": {"O": 58.33, "Sn": 16.67, "Zn": 25.0}, "method": "One cell of this glass, which learned potentials quenched from the melt and DFT then relaxed. One cell's values scatter about the glass's. Springs kept the hot anions from pairing. So fast a quench leaves more disorder than a real glass has, and the composition may really crystallise or unmix. VASP then calculated the cells in r²SCAN+rVV10 at one k-point, without spin. A cell counts as relaxed if no force is over 0.15 eV/Å. A learned potential proposes how the ions follow a strain or a field, and directions in which it slides are pinned. That can leave one cell's modulus a fifth too high. The moduli are Voigt's averages, an upper bound. Neighbours are counted within 1.32 times the cation's usual distance to its three nearest anions, and their means are over the cations. The mean bond length averages each kind of bond's median. The formation energy is from the elements' crystals and molecules, whose runs had their own cutoff and k-meshes, with no correction. The electrons' responses are plain r²SCAN's. ε∞ is from our DFT code, by perturbation theory on a 3×3×3 mesh, with the cells as VASP had relaxed them. The ions' part of κ is VASP's, with Born charges from a finite field at one k-point. The spectrum is VASP's, of independent electrons on a 3×3×3 mesh, with the empty bands raised by HSE06's shift. Tauc's line is fitted where α is 30,000 to 200,000 per cm, and no gap is given where it ends well below the cells' lowest transitions. The index is at 633 nm, from our DFT code's ε∞, with that spectrum's dispersion.", "check_against_measurements": {"summary": "Against measurements on dense films and bulk glasses of oxides and oxynitrides, this method's mean error, and its root-mean-square error in a change, were: density 1% low and 5% (45 cases); Young's modulus 18% low and 21% (29 cases); index 1% high and 3% (34 cases); dielectric constant κ 3% low and 37% (76 cases); Tauc gap 13% low and 23% (31 cases, and 1 with no value). Over amorphous materials of all sorts, they were 1% high and 2% for 50 bond lengths, and 1% high and 13% for 53 coordination numbers. No formation energy or thermal conductivity was compared. Those cases had ε∞ from VASP's finite field at one k-point, so the index and κ with our DFT code's ε∞ haven't been compared with measurements.", "properties": {"density": {"bar": "met", "least_change_taken_as_resolved": "12%"}, "Young's modulus": {"bar": "missed, with an error in a change of 21% (23% among films), against a bar of 11% and 64% for predicting no change", "least_change_taken_as_resolved": "26%"}, "refractive index": {"bar": "missed, with an error in a change of 4.1% among films, against a bar of 3.5% and 19% for predicting no change", "least_change_taken_as_resolved": "7%"}, "dielectric constant κ": {"bar": "missed, with an error in a change of 37% (45% among films), against a bar of 15% and 90% for predicting no change", "least_change_taken_as_resolved": "57%"}, "mean bond length": {"bar": "missed, with an error in a change of 2.7% among films, against a bar of 2% and 22% for predicting no change", "least_change_taken_as_resolved": "4%"}, "mean coordination number": {"bar": "missed, with an error in a change of 13% (15% among films), against a bar of 10% and 69% for predicting no change", "least_change_taken_as_resolved": "17%"}}}, "atoms_in_the_cell": {"O": 60, "Sn": 17, "Zn": 26}, "density_g_per_cm3": 6.204, "youngs_modulus_gpa": 112.282, "mean_coordination": 4.884, "mean_bond_length_angstrom": 2.029, "formation_energy_ev_per_atom": -1.656, "static_dielectric_constant": 17.705, "refractive_index": 2.156, "bulk_modulus_gpa": 106.763, "shear_modulus_gpa": 42.379, "electronic_dielectric_constant": 4.364, "hse06_gap_between_levels_at_gamma_ev": 2.184, "failures": [], "structure_from_the_learned_potential": {"cubic_cell_side_angstrom": 10.801, "positions_angstrom": {"O": [[2.955, 10.572, 10.233], [3.113, 2.567, 6.224], [5.523, 9.97, 9.484], [0.147, 10.743, 10.232], [4.211, 8.812, 2.381], [0.35, 5.285, 8.846], [7.291, 4.19, 8.577], [3.413, 8.14, 4.954], [7.164, 8.748, 7.228], [9.127, 4.362, 0.166], [0.575, 7.609, 10.349], [0.51, 2.345, 0.722], [1.81, 2.747, 9.157], [6.232, 8.223, 0.484], [8.074, 0.607, 8.045], [5.038, 3.741, 3.643], [9.304, 6.381, 6.987], [1.106, 9.771, 5.022], [2.846, 5.377, 4.368], [5.012, 0.253, 1.26], [8.535, 7.009, 9.54], [9.864, 2.635, 8.609], [9.284, 1.437, 2.508], [6.017, 6.663, 9.249], [3.584, 3.1, 1.18], [7.607, 1.76, 10.747], [7.22, 9.625, 2.817], [1.41, 2.545, 3.504], [0.247, 1.499, 6.224], [8.273, 6.626, 1.628], [3.502, 5.053, 7.077], [6.351, 4.433, 0.649], [3.742, 0.626, 3.828], [5.307, 0.804, 6.977], [5.355, 6.463, 3.857], [9.981, 9.004, 7.631], [8.795, 9.932, 5.314], [7.863, 1.435, 5.295], [8.565, 4.007, 5.673], [4.046, 8.259, 7.524], [3.253, 5.367, 9.693], [5.716, 6.272, 6.575], [1.2, 10.383, 2.312], [8.058, 6.6, 4.763], [6.254, 1.408, 3.219], [10.507, 7.5, 4.756], [3.238, 7.985, 10.32], [4.648, 2.08, 9.233], [1.376, 7.309, 7.455], [9.74, 9.239, 2.136], [5.9, 3.663, 6.087], [2.629, 10.655, 7.153], [8.336, 9.515, 10.345], [0.48, 4.426, 6.003], [0.941, 4.949, 0.767], [3.658, 6.016, 1.574], [5.822, 9.766, 5.117], [10.438, 4.762, 3.267], [7.754, 4.023, 3.009], [1.611, 7.412, 2.351]], "Sn": [[5.373, 10.294, 3.204], [4.618, 5.05, 5.254], [4.446, 9.317, 0.38], [7.468, 5.378, 10.163], [6.949, 8.501, 9.283], [10.402, 7.158, 8.604], [9.848, 5.499, 5.019], [0.476, 8.754, 3.294], [2.172, 6.459, 0.287], [8.045, 8.603, 1.336], [2.31, 8.766, 6.478], [4.295, 6.442, 8.305], [8.799, 8.072, 5.999], [6.888, 2.942, 4.43], [3.447, 7.075, 3.246], [0.044, 3.655, 9.99], [7.061, 10.781, 6.462]], "Zn": [[10.272, 2.865, 3.131], [1.722, 1.218, 10.439], [4.081, 0.09, 8.52], [5.329, 8.054, 5.852], [7.968, 2.388, 8.973], [10.446, 10.555, 6.229], [1.6, 5.268, 7.352], [1.782, 0.662, 3.739], [4.875, 4.582, 1.794], [1.791, 3.457, 1.814], [3.82, 0.79, 5.724], [5.876, 1.133, 10.499], [8.305, 0.254, 3.622], [9.437, 10.596, 9.104], [1.967, 3.652, 4.971], [7.354, 5.103, 6.876], [4.435, 2.038, 2.551], [9.906, 5.529, 1.587], [7.136, 5.97, 3.122], [3.549, 3.446, 10.01], [1.694, 1.85, 7.415], [10.424, 0.377, 1.316], [4.833, 2.726, 7.426], [1.458, 9.308, 10.268], [9.835, 2.911, 6.683], [7.797, 3.005, 1.333]]}}, "structure_relaxed_by_dft": {"cubic_cell_side_angstrom": 10.778, "positions_angstrom": {"O": [[2.949, 10.534, 10.217], [3.117, 2.59, 6.218], [5.521, 9.956, 9.459], [0.152, 10.727, 10.2], [4.188, 8.786, 2.366], [0.338, 5.265, 8.823], [7.254, 4.187, 8.573], [3.403, 8.129, 4.941], [7.155, 8.732, 7.209], [9.102, 4.341, 0.161], [0.571, 7.591, 10.331], [0.5, 2.333, 0.734], [1.806, 2.731, 9.145], [6.211, 8.204, 0.481], [8.031, 0.611, 8.033], [5.026, 3.737, 3.646], [9.273, 6.36, 6.971], [1.105, 9.761, 5.007], [2.843, 5.375, 4.369], [5.005, 0.252, 1.256], [8.519, 6.991, 9.505], [9.838, 2.611, 8.585], [9.239, 1.442, 2.49], [6.001, 6.648, 9.237], [3.557, 3.081, 1.181], [7.634, 1.715, 10.72], [7.193, 9.594, 2.809], [1.393, 2.536, 3.505], [0.245, 1.493, 6.192], [8.235, 6.593, 1.576], [3.509, 5.063, 7.075], [6.33, 4.38, 0.642], [3.72, 0.614, 3.818], [5.297, 0.816, 6.944], [5.349, 6.456, 3.849], [9.966, 8.98, 7.606], [8.776, 9.915, 5.303], [7.862, 1.439, 5.291], [8.544, 4.01, 5.65], [4.037, 8.273, 7.509], [3.227, 5.342, 9.674], [5.711, 6.275, 6.569], [1.199, 10.362, 2.291], [8.053, 6.609, 4.721], [6.24, 1.404, 3.221], [10.505, 7.486, 4.75], [3.259, 7.936, 10.256], [4.655, 2.066, 9.224], [1.381, 7.289, 7.445], [9.71, 9.215, 2.137], [5.9, 3.663, 6.084], [2.615, 10.651, 7.141], [8.328, 9.492, 10.326], [0.476, 4.414, 5.995], [0.933, 4.934, 0.762], [3.652, 5.994, 1.57], [5.817, 9.74, 5.098], [10.431, 4.763, 3.257], [7.75, 4.01, 2.998], [1.609, 7.391, 2.333]], "Sn": [[5.349, 10.267, 3.194], [4.618, 5.049, 5.261], [4.432, 9.294, 0.369], [7.448, 5.373, 10.167], [6.944, 8.484, 9.254], [10.382, 7.137, 8.582], [9.836, 5.493, 5.008], [0.481, 8.737, 3.278], [2.163, 6.445, 0.293], [8.021, 8.581, 1.33], [2.299, 8.759, 6.464], [4.26, 6.466, 8.32], [8.781, 8.057, 5.979], [6.883, 2.94, 4.427], [3.443, 7.055, 3.241], [0.039, 3.635, 9.969], [7.044, 10.758, 6.436]], "Zn": [[10.241, 2.859, 3.132], [1.733, 1.212, 10.444], [4.078, 0.09, 8.486], [5.326, 8.038, 5.829], [7.927, 2.392, 8.94], [10.428, 10.525, 6.263], [1.61, 5.227, 7.348], [1.754, 0.653, 3.756], [4.863, 4.558, 1.793], [1.778, 3.463, 1.829], [3.811, 0.824, 5.702], [5.892, 1.107, 10.472], [8.286, 0.246, 3.61], [9.4, 10.638, 9.111], [1.965, 3.651, 4.956], [7.35, 5.114, 6.883], [4.423, 2.029, 2.541], [9.887, 5.512, 1.578], [7.121, 5.948, 3.103], [3.548, 3.429, 9.992], [1.686, 1.853, 7.395], [10.396, 0.386, 1.304], [4.852, 2.74, 7.432], [1.447, 9.285, 10.228], [9.806, 2.899, 6.658], [7.791, 2.961, 1.338]]}}, "run_times": ["r²SCAN response to a field in our DFT code, 4 runs (101 to 103 atoms): 27 to 33 s each on one H100."]}